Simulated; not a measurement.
{"reaction": "PPhCl2 → PCl2 + Ph", "what": "Loss of Ph from dichloro(phenyl)phosphine as a radical, in the gas", "ligands": {"Ph": "phenyl"}, "about": "Each species is calculated as one uncharged molecule in vacuum, in its lowest form found, whatever its form in a real solid, liquid or vapour. Molecules are chosen to fill series, and some have never been made.", "series": ["Loss of Ph from MPhCl2 as a radical, in the gas", "Loss of X from PCl2X as a radical, in the gas", "Loss of Ph from PPhZ2 as a radical, in the gas"], "method": {"program": "The DFT code, in Gaussian basis sets, with all electrons and scalar relativity (X2C).", "structures": "Shapes, conformers and spins were searched with the learned potential OrbMol-v2. The lowest few of each spin were then relaxed in PBE0-D3(BJ), which also gave the harmonic vibrations. That used x2c-TZVPPall on C and H, and the energies' basis on other atoms.", "energies": "Single points on those structures, each with a search for lower electronic states, in x2c-TZVPPall (quadruple zeta from K on) with added diffuse functions, and with no counterpoise correction. Open shells are unrestricted, and so is a singlet where that lowers it. Each species has the spin that is lowest in ωB97M-V, which is the main method. ωB97M(2) is a double hybrid.", "CCSD(T)": "On restricted Hartree–Fock orbitals, in x2c-TZVPPall, plus MP2's change on going to x2c-QZVPPall with added diffuse functions. Hf to Hg instead have cc-pwCVTZ-PP and cc-pwCVQZ-PP, with core potentials. The valence is correlated, with any shells just under it, and the rest is frozen. It isn't extrapolated to a complete basis.", "thermal_terms": "An ideal gas at 1 bar, of rigid rotors with PBE0-D3(BJ)'s unscaled harmonic vibrations. The entropy of modes under about 100 cm⁻¹ is damped by Grimme's formula. Only one conformer counts, so entropies and free energies of floppy molecules are rough. All the methods share these terms, and the spin–orbit shift.", "charges_and_bond_orders": "Intrinsic charges and spin populations come from the DFT code's own form of intrinsic atomic orbitals, and bond orders are Wiberg–Mayer indices in similar orbitals.", "spin_orbit_coupling": "Only degenerate radicals' first-order lowering is counted, from their PBE0 orbitals, or for a free atom from the DFT code's built-in PBE atom."}, "check_against_measurements": "This reaction counts as unchecked, as the check had too few cases like it. On 36 measured main-group bond enthalpies (nearly all to H, halogens or alkyls, and none of them to Ga or In), ωB97M-V is off by a mean of 10 kJ/mol (3.1%), and passes the marks that were set beforehand.", "check_of_the_search": "Of 139 random reactions that were searched again, with 2.5 times the effort and other random starts, 0 of 263 species and 2 of 32 saddles came out over 4 kJ/mol lower. The largest fall in a barrier was 41 kJ/mol (13%). The reaction enthalpies moved by a mean of 0.1 kJ/mol (0.04%). That leaves out 1 whose repeat hadn't ended.", "products_less_reactants": {"enthalpy_at_298_K_kJ_per_mol": {"ωB97M-V": 338.4, "PBE0-D3(BJ)": 323.6, "r²SCAN-D4": 304.0, "ωB97M(2)": 343.7, "CCSD(T)": 334.1}, "agreement": "The 5 values agree on its sign. They span 40 kJ/mol, or 12% of ωB97M-V's.", "its_parts_kJ_per_mol": {"ωB97M-V electronic energy": 348.6, "spin–orbit shift": 0.0, "PBE0-D3(BJ) zero-point energy": -11.2, "heating to 298 K": 0.9}, "PBE0-D3(BJ)_entropy_at_298_K_J_per_mol_K": 183, "ωB97M-V_Gibbs_energy_at_1_bar_kJ_per_mol": {"298 K": 284, "500 K": 245, "700 K": 208}, "D3(BJ)_dispersion's_part_of_PBE0's_value_kJ_per_mol": 16.0}, "the_broken_bond_in_PBE0-D3(BJ)": {"ligand": "Ph", "distances_Å": {"P–C": 1.816}, "bond_order": 0.96, "relaxed_force_constant_N_per_m": 304, "ligand's_intrinsic_charge_e": -0.13, "ligand's_Bader_charge_e": -0.48, "electronic_energy_to_part_the_unrelaxed_fragments_kJ_per_mol": 343, "their_relaxation_afterwards_kJ_per_mol": {"the rest": -2, "the ligand": -8}}, "ceilings_on_the_rate": {"method": "A rough ceiling, as no path was searched: the equilibrium constant, times the rate at which the two products would rejoin if every collision of hard spheres 5 Å across did so, and at most kT/h. A barrier to rejoining, a change of spin or the need to line up makes the real rate lower, perhaps by powers of ten. It's the forward rate alone, in the high-pressure limit, so a small molecule at a reactor's pressure can be far slower, and a surface far faster. The rates aren't checked against measurements, and an error of 10 kJ/mol changes one 8-fold at 300 °C. The methods share their entropies, whose error can be tenfold too, and isn't in the spread.", "200 °C": {"log10_of_the_rate_per_s": {"ωB97M-V": -17.9, "PBE0-D3(BJ)": -16.3, "r²SCAN-D4": -14.1, "ωB97M(2)": -18.5, "CCSD(T)": -17.4}, "spread_across_methods_in_powers_of_ten": 4.4, "in_ωB97M-V": {"set_by": "the products' parting", "ΔH_kJ_per_mol": 337, "log10_of_the_prefactor_of_exp(−ΔH/RT)_per_s": 19.3}}, "300 °C": {"log10_of_the_rate_per_s": {"ωB97M-V": -11.4, "PBE0-D3(BJ)": -10.0, "r²SCAN-D4": -8.3, "ωB97M(2)": -11.9, "CCSD(T)": -11.0}, "spread_across_methods_in_powers_of_ten": 3.6, "in_ωB97M-V": {"set_by": "the products' parting", "ΔH_kJ_per_mol": 335, "log10_of_the_prefactor_of_exp(−ΔH/RT)_per_s": 19.2}}, "400 °C": {"log10_of_the_rate_per_s": {"ωB97M-V": -6.8, "PBE0-D3(BJ)": -5.7, "r²SCAN-D4": -4.2, "ωB97M(2)": -7.2, "CCSD(T)": -6.5}, "spread_across_methods_in_powers_of_ten": 3.1, "in_ωB97M-V": {"set_by": "the products' parting", "ΔH_kJ_per_mol": 334, "log10_of_the_prefactor_of_exp(−ΔH/RT)_per_s": 19.1}}}, "species": [{"species": "PPhCl2", "name": "dichloro(phenyl)phosphine", "formula": "C6H5Cl2P", "spin": "singlet", "starts_relaxed": {"by the learned potential": 24, "by DFT, until clearly higher": 1}, "in_PBE0-D3(BJ)": {"bonds_to_the_centre": [{"ligand": "Ph", "count": 1, "distances_Å": {"P–C": 1.816}, "bond_order": 0.96, "relaxed_force_constant_N_per_m": 304, "ligand's_intrinsic_charge_e": -0.13}, {"ligand": "Cl", "count": 2, "distances_Å": {"P–Cl": 2.064}, "bond_order": 0.9, "relaxed_force_constant_N_per_m": 234, "ligand's_intrinsic_charge_e": -0.27}], "angles_degrees": {"C–P–Cl": [100], "Cl–P–Cl": [100]}, "centre's_charge_e": {"intrinsic": 0.67, "Bader": 1.63}, "dipole_moment_D": 2.96, "highest_filled_level_eV": -7.51, "orbital_gap_eV": 5.81, "zero_point_energy_kJ_per_mol": 249.3, "entropy_at_298_K_J_per_mol_K": 392, "strongest_harmonic_infrared_bands_[cm⁻¹,km/mol]": [[429, 42], [515, 171], [714, 49], [769, 25], [1129, 47]], "atoms_Å": "P 0.000 0.000 0.000; C -1.540 -0.011 2.395; C -2.402 0.598 3.286; C -2.856 1.891 3.047; C -2.448 2.575 1.915; C -1.582 1.967 1.017; C -1.127 0.674 1.254; H -1.184 -1.018 2.576; H -2.724 0.066 4.174; H -3.531 2.363 3.750; H -2.802 3.582 1.728; H -1.259 2.497 0.128; Cl -0.933 -1.800 -0.389; Cl 1.541 -0.645 1.212"}}, {"species": "PCl2", "name": "phosphorus dichloride", "formula": "Cl2P", "spin": "doublet", "⟨S²⟩_in_ωB97M-V": 0.753, "starts_relaxed": {"by the learned potential": 8, "by DFT, until clearly higher": 3}, "in_PBE0-D3(BJ)": {"bonds_to_the_centre": [{"ligand": "Cl", "count": 2, "distances_Å": {"P–Cl": 2.034}, "bond_order": 1.05, "relaxed_force_constant_N_per_m": 269, "ligand's_intrinsic_charge_e": -0.21}], "angles_degrees": {"Cl–P–Cl": [102]}, "centre's_charge_e": {"intrinsic": 0.42, "Bader": 1.13}, "centre's_intrinsic_spin_population": 0.84, "dipole_moment_D": 0.57, "highest_filled_level_eV": -6.64, "orbital_gap_eV": 3.46, "zero_point_energy_kJ_per_mol": 7.6, "entropy_at_298_K_J_per_mol_K": 287, "strongest_harmonic_infrared_bands_[cm⁻¹,km/mol]": [[207, 1], [524, 145], [534, 38]], "atoms_Å": "P 0.000 0.000 0.000; Cl -0.631 -0.293 1.912; Cl 1.690 -1.129 -0.078"}}, {"species": "Ph", "name": "phenyl radical", "formula": "C6H5", "smiles": "[c]1ccccc1", "spin": "doublet", "⟨S²⟩_in_ωB97M-V": 0.759}], "run_times": ["search over shapes, conformers and spins, with the learned potential OrbMol-v2, 3 runs (3 to 14 atoms): 11 to 52 s each on 4 vCPUs (AMD EPYC).", "PBE0-D3(BJ) relaxations and vibrations, in the DFT code (14 atoms): 80 s on 8 vCPUs (AMD EPYC).", "single points in four functionals, with PBE0's charges and bond orders, in the DFT code (14 atoms): 97 s on 8 vCPUs (AMD EPYC).", "PBE0-D3(BJ) relaxations and vibrations, in the DFT code, 2 runs (3 to 11 atoms): 28 to 29 s each on 4 vCPUs (AMD EPYC).", "single points in four functionals, with PBE0's charges and bond orders, in the DFT code, 2 runs (3 to 11 atoms): 11 to 41 s each on 4 vCPUs (AMD EPYC).", "CCSD(T) in a triple-zeta basis, and MP2 in a quadruple-zeta one, in the DFT code, 2 runs (11 to 14 atoms): 76 to 294 s each on 16 vCPUs (AMD EPYC, Intel Xeon).", "CCSD(T) in a triple-zeta basis, and MP2 in a quadruple-zeta one, in the DFT code (3 atoms): 9 s on 4 vCPUs (AMD EPYC).", "PBE0-D3(BJ) single points of the two unrelaxed fragments, in the DFT code (3 atoms): 7 s on 4 vCPUs (AMD EPYC)."]}